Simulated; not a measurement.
{"formula": "Ag4I2BrCl", "space_group": "I-42m", "property": "band gap", "method": {"name": "HSE06, without phonons or spin–orbit coupling, but for the values that name the coupling", "program": "dft", "known_error": "In our tests on 80 compounds of Cu or Ag, HSE06 missed the measured gap by 0.35 eV on average, and was usually too narrow."}, "notes": ["The change that spin–orbit coupling makes to the gap is from HSE06 made self-consistent with it."], "caution": "The crystal's structure or ground state is in some doubt; see the notes after the results.", "structure": {"cell": {"a": 7.102, "c": 8.903}, "sites": [["Ag", "8i", 0.2439, 0.2439, 0.3957], ["I", "4d", 0, 0.5, 0.25], ["Br", "2a", 0, 0, 0], ["Cl", "2b", 0, 0, 0.5]], "relaxed_in": "r²SCAN+rVV10", "starting_structure": "a calculated one from the Alexandria database"}, "values": {"band_gap_eV": 2.46, "gap_type": "direct", "valence_top_at": "Γ", "conduction_bottom_at": "Γ", "least_direct_gap_eV": 2.46, "band_gap_with_spin_orbit_eV": 2.29, "gap_type_with_spin_orbit": "indirect", "least_direct_gap_with_spin_orbit_eV": 2.35}, "ground_state": {"method": "r²SCAN+rVV10", "program": "dft", "energy_above_hull_meV_per_atom": 51, "band_gap_eV": 1.72, "band_gap_with_spin_orbit_eV": 1.59, "magnetic_order": "none"}, "notes_on_the_results": {"notes": ["The remaining notes are on the crystal's structure and ground state.", "The crystal's relaxation moved far from the starting structure."]}, "run_times": {"this_property": ["HSE06 single point with band energies, 2 runs (8 atoms): 8 s (16 k-points, bands at 1 k-point) and 32 s (75 k-points, bands at 5 k-points) on 16 vCPUs (Intel Xeon).", "HSE06+SOC single point with band energies (8 atoms, 16 k-points, bands at 1 k-point): 83 s on 16 vCPUs (Intel Xeon).", "Together these used 33 vCPU-minutes."]}}